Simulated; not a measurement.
{"formula": "BaRh2Sn2", "space_group": "Fddd", "property": "plasma frequency and Fermi velocity", "method": {"name": "r²SCAN", "program": "The DFT code and BoltzTraP2 26.3.1", "known_error": "In our tests on 28 metals, its plasma frequencies missed the measured ones by 13% in the median and were mostly too high, most of all in the magnets Fe and FeSn, at 1.7 and 2.6 times the measured."}, "notes": ["BoltzTraP2 interpolated the bands from 428 irreducible k-points. The sums over the Fermi surface are at 300 K, without spin–orbit coupling. The plasma frequency is Drude's, unscreened. All electrons are taken to have one mean free path λ, which isn't calculated. Correlations that make electrons heavier are left out."], "structure": {"origin_choice": 2, "cell": {"a": 6.452, "b": 11.417, "c": 13.754}, "sites": [["Ba", "8a", 0.125, 0.125, 0.125], ["Rh", "16g", 0.125, 0.125, 0.5119], ["Sn", "16f", 0.125, 0.4422, 0.125]], "relaxed_in": "r²SCAN", "starting_structure": "a calculated one from the Alexandria database"}, "values": {"plasma_frequency_eV": 2.72, "rms_fermi_velocity_1e5_m_per_s": 3.21, "resistivity_times_mean_free_path_1e-16_ohm_m2": 24.3, "lowest_plasma_frequency_eV": 2.54, "highest_plasma_frequency_eV": 3.03, "resistivity_times_mean_free_path_along_best_axis_1e-16_ohm_m2": 22.0, "resistivity_times_mean_free_path_along_worst_axis_1e-16_ohm_m2": 29.2}, "ground_state": {"method": "r²SCAN", "program": "dft", "energy_above_hull_meV_per_atom": 22, "magnetic_order": "none"}, "notes_on_the_results": {"notes": ["The plasma frequency is 3.03 eV along c, 2.56 along b and 2.54 along a, with a root mean square of 2.72. On their own k-mesh, these sums have 0.69 states per eV and atom at the Fermi level.", "The resistivity times λ is 22.0 × 10⁻¹⁶ Ω m² along c, 22.8 along b and 29.2 along a, with a harmonic mean of 24.3.", "The remaining notes are on the crystal's structure and ground state.", "The crystal lies 22 meV per atom above another structure of this formula, one built by analogy with a form of BaRh₂Ge₂, in space group I4/mmm."]}, "run_times": {"this_property": ["r²SCAN single point with band energies, 5 runs (10 atoms, 192 k-points): from 11 s (bands at 64 k-points) to 58 s (bands at 320 k-points) on 16 vCPUs (Intel Xeon), summing to 2.9 min.", "BoltzTraP2, band interpolation and Boltzmann transport, 3 runs (10 atoms, 6 bands): from 2 s (64 irreducible k-points) to 3 s (428 irreducible k-points) on 4 vCPUs (AMD EPYC), summing to 8 s.", "Together these used 46 vCPU-minutes."]}}